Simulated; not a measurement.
{"formula": "Nb10Sn7", "space_group": "P-31m", "property": "relaxed structure and formation energy", "method": {"name": "r²SCAN", "program": "dft", "known_error": "On alloys and other crystals with few anions or none in our tests, it missed measured formation enthalpies by 0.05 eV per atom and volumes by 1.5% on average. Its competing phases and elements may have used any of our builds. Put on one zero, their energies agreed within 0.13 meV per atom in nine of ten, but about one magnetic run in fifty ended in another state."}, "notes": ["A learned potential took the relaxation's first steps, and DFT finished it. No distortion of lower symmetry was looked for, except any that an order of spins or orbitals brings, so the crystal may be unstable against one.", "The values with spin–orbit coupling rest on a further run, with no atom moved. All the others leave it out.", "The hull is built from a list of measured and predicted phases of these elements, in the same method. Most of those were relaxed by a learned potential and then loosely by DFT, which in a few left the potential's cell as it was.", "In our tests the cohesive energies of 22 transition metals missed by 0.4 eV per atom on average, and a compound carries its elements' errors in proportion.", "The states at the Fermi level are averaged over about 0.1 eV.", "A label such as Nb1 counts that element's sites, in the structure's order.", "The formation energy is relative to bcc Nb and grey Sn.", "Our list of phases has no other structure of this formula, so none was compared.", "r²SCAN puts grey tin, the reference for Sn, about 0.1 eV per atom too far below white tin, the metal (against the real difference in Mehl et al., arXiv:2010.07168). So a metal's formation energy can be about 0.1 eV too high for each Sn atom, as our fit to measured intermetallics also finds, with a wide scatter. That changes its energy above the hull only where elemental Sn is a competing phase."], "values": {"formation_energy_eV_per_atom": -0.122, "energy_above_hull_meV_per_atom": 70, "cohesive_energy_eV_per_atom": 5.25, "band_gap_eV": 0.0, "states_at_fermi_level_per_eV_per_atom": 0.67, "unenhanced_sommerfeld_coefficient_mJ_per_K2_per_mol_of_atoms": 1.59, "density_g_per_cm3": 8.76, "volume_Å3_per_atom": 19.63, "magnetic_order": "none", "formation_energy_with_spin_orbit_eV_per_atom": -0.125, "band_gap_with_spin_orbit_eV": 0.0, "states_at_fermi_level_with_spin_orbit_per_eV_per_atom": 0.67, "dimensions_of_bonding": 3, "is_polar": false, "nearest_neighbours_Å": {"Nb–Sn": 2.72, "Nb–Nb": 2.82}, "neighbours": {"Nb1": "8 Nb (2 at 2.82 and 6 at 3.49 Å) and 6 Sn at 2.88 Å", "Nb2": "8 Nb (2 at 2.82 and 6 at 3.31 Å) and 6 Sn at 2.96 Å", "Nb3": "6 Sn at 2.72 to 3.15 Å and 6 Nb (2 at 3.22, 2 at 3.31 and 2 at 3.49 Å)", "Sn1": "6 Nb at 2.72 Å [octahedron]", "Sn2": "9 Nb at 2.86 to 3.15 Å and 1 Sn at 3.22 Å"}, "lowest_mixture_of_other_formulas": [{"formula": "Nb6Sn5", "space_group": "Immm", "share_of_atoms": 0.791, "formation_energy_eV_per_atom": -0.183, "structure_is_from": "the Materials Project"}, {"formula": "Nb3Sn", "space_group": "Pm-3n", "share_of_atoms": 0.209, "formation_energy_eV_per_atom": -0.226, "structure_is_from": "the Materials Project"}], "energy_above_that_mixture_meV_per_atom": 70}, "structure": {"cell": {"a": 8.264, "c": 5.643}, "sites": [["Nb", "2c", "1/3", "2/3", 0], ["Nb", "2d", "1/3", "2/3", 0.5], ["Nb", "6k", 0.2631, 0, 0.29], ["Sn", "1a", 0, 0, 0], ["Sn", "6k", 0.3901, 0, 0.7641]], "relaxed_in": "r²SCAN", "before_relaxation": {"source": "a guess, made by putting other elements into another crystal's structure, and relaxing or resizing it with learned potentials", "space_group": "P-31m", "cell": {"a": 8.28, "c": 5.637}, "sites": [["Nb", "2c", "1/3", "2/3", 0], ["Nb", "2d", "1/3", "2/3", 0.5], ["Nb", "6k", 0.2625, 0, 0.2894], ["Sn", "1a", 0, 0, 0], ["Sn", "6k", 0.3906, 0, 0.766]]}}, "notes_on_the_results": {"notes": ["The relaxed crystal is itself among the listed phases, one built by analogy with a form of Nb₁₀Ge₇.", "No lower state came from starting with parallel or opposed spins."]}, "run_times": {"relaxation_and_ground_state": ["The learned potential PET-MAD, first guess at the structure, which DFT may not use (17 atoms): 10 s on 4 vCPUs (Intel Xeon).", "r²SCAN single point, 3 runs (17 atoms): from 23 s (200 k-points, light settings) to 28 s (36 k-points, spin-polarised) on 4 vCPUs (Intel Xeon), summing to 76 s.", "r²SCAN single point, 9 runs: from 6 s (17 atoms, 324 k-points) to 42 s (34 atoms, 100 k-points, spin-polarised, light settings) on 16 vCPUs, summing to 2.9 min.", "r²SCAN relaxation (17 atoms, 175 k-points, 5 steps): 7 s on 16 vCPUs (AMD EPYC).", "r²SCAN single point with band energies (17 atoms, 175 k-points, bands at 95 k-points): 10 s on 16 vCPUs (AMD EPYC).", "r²SCAN single point with density of states (17 atoms, 80 k-points, 640-point k-mesh for the density of states): 19 s on 16 vCPUs (Intel Xeon).", "r²SCAN+SOC single point with density of states (17 atoms, 80 k-points, 640-point k-mesh for the density of states): 25 s on 16 vCPUs (AMD EPYC).", "Together these used 68 vCPU-minutes."]}}